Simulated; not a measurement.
{"formula": "SrNb2O6", "space_group": "P2_1/c", "property": "point defect", "of": {"defect": "interstitial H"}, "method": {"name": "DD-RSH-CAM supercell at one k-point, with the atoms held where r²SCAN left them after a search in PBEsol, and corrected for its size", "program": "VASP 6.6.1, with our DFT code for the band gap and the permittivities, and pydefect 0.10.1 for the correction", "known_error": "This sort of defect wasn't checked systematically, but donors' levels deeper than 0.1 eV were 0.4 eV from measured ones on average, and anion vacancies' 0.2 eV."}, "notes": ["Charges from +1 to −1 were calculated, in a supercell of 72 atoms whose images lie 9.5 Å apart. There, at one mean-value k-point, away from Γ, VASP relaxed eleven defect structures with PBEsol, and then, with r²SCAN, the best at each charge that the defect held. A relaxation stops, often at its first step in the second functional, once it is predicted to gain under 4 meV more in the first or 8 meV in the second, and that gain is counted. One that runs out of steps may have up to 50 meV left. The size correction (after Kumagai and Oba) uses a static permittivity of 16 to 51 by axis.", "VASP then ran DD-RSH-CAM on three of the defect's structures and on the perfect cell, with the atoms held. Those are the states that were stable in r²SCAN or might become so, and the hybrid hasn't tested any other charge. The valence-band top is the perfect cell's highest level, moved by r²SCAN's step from its k-point to the true top, and the gap of 5.6 eV is DD-RSH-CAM's by our DFT code. DD-RSH-CAM's share of exact exchange falls from 100% at short range to 21% at long range, which is the inverse of the crystal's electronic permittivity, and is half way between at 0.3 Å. Where a band edge is made of d levels whose shell isn't full, DD-RSH-CAM's gap can be far too wide: by 1 to 3 eV in the monoxides from MnO to NiO (Liu et al., 2020, J. Phys.: Condens. Matter 32, 015502). In our tests it is 0.7 eV too wide in TiO₂, whose shell is empty, and in LiCoO₂, whose cobalt has no moment, it is 6.5 eV where HSE06 gives 4.2.", "Only its likeliest places were calculated, so a lower one may have been missed. Only the nearest neighbours are listed, so longer bonds may be left out.", "The remaining notes are on the crystal's structure and ground state.", "In a wide-gap oxide of Ti, V, Nb, Ta, Mo or W, the gap in r²SCAN is typically 0 to 15% below the measured edge of absorption, by our tests."], "caution": "Some of these results are doubtful; see the notes after them.", "values": {"host_band_gap_eV": 5.62, "stable_charges": [1, 0], "further_charges_may_be_stable": true, "transition_levels": [{"charges": "+1/0", "above_valence_band_eV": 4.83, "below_conduction_band_eV": 0.79}]}, "structure": {"cell": {"a": 7.717, "b": 5.601, "c": 11.046, "beta": 90.32}, "sites": [["Sr", "4e", 0.2499, 0.0352, 0.0391], ["Nb", "4e", 0.0122, 0.5258, 0.144], ["Nb", "4e", 0.4765, 0.0336, 0.3573], ["O", "4e", 0.0336, 0.7187, 0.9743], ["O", "4e", 0.0483, 0.6373, 0.712], ["O", "4e", 0.2486, 0.1408, 0.3711], ["O", "4e", 0.2508, 0.0328, 0.6462], ["O", "4e", 0.4491, 0.6421, 0.7129], ["O", "4e", 0.4668, 0.7195, 0.9743]], "relaxed_in": "r²SCAN", "starting_structure": "a measured one from the Crystallography Open Database"}, "ground_state": {"method": "r²SCAN", "program": "our DFT code", "energy_above_hull_meV_per_atom": 0, "magnetic_order": "none"}, "notes_on_the_results": {"notes": ["As the Fermi level rises through the gap, the defect's charge goes from +1 to 0. (+1/0) lies 4.83 eV above the valence-band top and 0.79 eV below the conduction-band bottom. No negative state was found to be stable in the gap (but no starting structure put a second electron into the first one's distortion).", "Counting from the valence-band top, the study from r²SCAN's energies, in HSE06's gap of 4.5 eV, has (+1/0) at 4.08 eV. That puts (+1/0) 0.45 eV below HSE06's conduction-band bottom. That study's energy at a charge of 0 isn't plain r²SCAN's, whose self-interaction tends to spread a carrier. The trapped electron's energy is taken from its orbital, as calculated in the same structure without that carrier.", "At a charge of +1, it has 1 O at 1.02 Å. At a charge of 0, with one unpaired electron and 53% of the atoms' spin on one Nb, it has 1 O at 1.00 Å.", "At a charge of 0, DD-RSH-CAM leaves a force of 1.1 eV/Å, net of any in the perfect cell, on an atom, so that state might gain up to some tenths of an eV by relaxing. With self-interaction taken out, the study in r²SCAN traps an electron 0.45 eV from the conduction-band bottom, at a charge of 0. Methods can differ by half an eV or more on such a carrier, even on one structure."]}, "run_times": {"this_property": ["Our DFT code, r²SCAN DFPT permittivity and Born charges with their ground state (36 atoms, 24 k-points, further k-points of its own for the field's response): 39 s on 16 vCPUs (AMD EPYC).", "Our DFT code, RPA@r²SCAN dielectric matrix at one q-point with its ground state (36 atoms, 2 k-points, 1,992 empty bands, 150 eV screening cutoff): 88 s on 16 vCPUs (AMD EPYC).", "Our DFT code, DD-RSH-CAM single point (36 atoms, 18 k-points): 3.2 min on 16 vCPUs (AMD EPYC).", "Our DFT code, r²SCAN single point, 2 runs (36 atoms): 22 s (24 k-points) and 54 s (90 k-points) on 4 vCPUs (Intel Xeon 6975P-C).", "Our DFT code, HSE06 single point (36 atoms, 18 k-points): 1.7 min on 16 vCPUs (AMD EPYC 9R45).", "Our DFT code, r²SCAN single point with band energies (36 atoms, 48 k-points, bands at 4 k-points): 35 s on 4 vCPUs (Intel Xeon 6975P-C).", "Our DFT code, r²SCAN DFPT Γ-point phonons, permittivity and Born charges with their ground state (36 atoms, 24 k-points, further k-points of its own for the field's response): 7 s on one H100 GPU.", "pydefect, finite-size charge corrections, 20 runs: 2 to 4 s each on 4 vCPUs (AMD EPYC), summing to 51 s.", "Its runs, timed or not, include those on the perfect crystal, and the semilocal search for the defect's structures."]}}